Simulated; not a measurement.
{"film": "amorphous GeO₂", "guest": "Ir", "charge": "+1", "method": "Plane-wave PAW DFT in our DFT code, at Γ, in fixed periodic cells with one added atom of the guest. Many starts were proposed by a learned potential, and r²SCAN found every structure here, with a cutoff of 330 eV, coarse grids and a held total spin. Energies are single points at those structures, with a free spin and the program's search for lower electronic states, in r²SCAN, r²SCAN+rVV10 and PBEsol at 570 eV, and in HSE06 and DD-PBE0 at 510 eV. (The cutoffs are smooth, and the program's warnings quote their upper ends, 10% higher.) Another method may prefer another site, spin or path than r²SCAN's. DD-PBE0 is PBE0 with 1/ε∞ of exact exchange, here 0.4. A full shell with a wide gap was tested for a magnetic state only in r²SCAN. There is no spin–orbit coupling, and no thermal or zero-point term. A cell's highest filled and lowest empty Kohn–Sham levels are given where they lie at the guest, shifted for its images, which can put them outside the gap.", "cells": "The film is modelled by 6 periodic cells, with no surface, which were chosen from 11 for a low energy and a wide gap. First the learned potential PET-MAD-S 1.6 quenched them from the melt at a median rate of about 60 K/ps, with springs to keep hot anions from pairing. r²SCAN, in an earlier build of our DFT code, then aged each by keeping whichever of over 100 local disturbances lowered it, and r²SCAN+rVV10 relaxed it to zero stress. This record uses 2 of them.", "check_against_measurements": "This film and charge haven't been checked. In the method's main check, which it missed, singly charged ions' barriers in SiO₂ and As₂Se₃ were about a quarter too low. Six looser comparisons were from 56% too low to 31% too high, and four disputed or doubtful measurements were missed by factors of 2 to 9.", "known_errors": "Cells' barriers scatter by a median 21% of their mean. A missed chain leaves a barrier too high, and a missed site too low. Searched twice as hard from another seed, 11 barriers under 2.8 eV moved by a mean of 7% (37% at worst). Higher ones are usually too high: 11 moved by a mean of 12% (39% at worst), mostly downwards. The RPA, at r²SCAN's structures, differed from 113 full shells' barriers by a mean of 4%, and VASP's r²SCAN from 14 barriers by 1%. In cells four times as large, 9 barriers at charge +1 moved by a mean of 1.4%, and 3 other saddles weren't found again. Real films have rarer and deeper traps, and other defects, than a few small cells do.", "film_alone": {"atoms_in_a_cell": {"Ge": 36, "O": 72}, "density_g_per_cm3": 3.45, "r²SCAN_permittivity_at_Γ_as_a_median_of_three_cells": {"static": 5.12, "optical": 2.5}, "gap_at_Γ_eV": {"r²SCAN": 4.08, "r²SCAN+rVV10": 4.04, "PBEsol": 3.39, "HSE06": 5.33, "DD-PBE0": 7.73}}, "definitions": "A cell's barrier is the highest top on the lowest chain of hops found that takes the guest from its lowest site to a site at least 10 Å away, and counts from the lowest site. The search, in r²SCAN, pulled the guest from the low sites in many directions, ran elastic bands between some of them, converged the saddles that mattered, and relaxed to both sides of each. The other methods were run only at the first site and r²SCAN's one or two highest tops, so they can miss their own highest. It's that atom's own barrier, with no field and no other defect. The charge is the whole cell's, and the barrier has no correction for its images. The film's strain energy is that of its atoms as they stand, with the guest taken away, over the untouched film. Its lasting change compares the last site with the first, each emptied and relaxed. Two of the film's atoms count as bonded up to 0.33 Å over their covalent radii's sum, unless both are Si, Ge, B or P and they share two or more N, O or C neighbours. A bond is listed as broken or made only if their distance also changes by over 0.5 Å, and a metal's contacts with metals, Si or Ge aren't listed.", "this_charge's_mean_energy_over_the_stablest_at_mid-gap_eV": {"r²SCAN": 0.0, "HSE06": 0.0}, "mean_barrier_eV": {"r²SCAN": 2.56, "r²SCAN+rVV10": 2.52, "PBEsol": 2.32, "HSE06": 2.74, "DD-PBE0": 3.0}, "methods_spread_percent_of_r²SCAN's": 27, "methods_agree_on_the_cells'_order": true, "rates": {"about": "log₁₀ of the rate a second of such a move, from each method's mean barrier, with an assumed prefactor of 10¹³ a second, no field, and the film and the charge unchanged. An error of 0.2 eV is 1.5 powers of ten at 400 °C.", "100 °C": {"r²SCAN": -21.6, "r²SCAN+rVV10": -21.0, "PBEsol": -18.3, "HSE06": -24.0, "DD-PBE0": -27.5, "r²SCAN's_slowest_and_fastest_cells": [-26.8, -16.5]}, "400 °C": {"r²SCAN": -6.2, "r²SCAN+rVV10": -5.9, "PBEsol": -4.4, "HSE06": -7.5, "DD-PBE0": -9.5, "r²SCAN's_slowest_and_fastest_cells": [-9.1, -3.3]}}, "by_cell": {"cell 1": {"search": "9 paths that a learned potential proposed, 332 pulls (40 of them drawing together atoms of the film that had lost a bond) and 24 bands met 243 sites and 50 converged saddles, in 17,441 force calls, of which the last 7,337 gained little or nothing.", "barrier_eV": {"r²SCAN": 2.95, "r²SCAN+rVV10": 2.95, "PBEsol": 2.65, "HSE06": 3.08, "DD-PBE0": 3.37}, "r²SCAN": {"lowest_site": {"film's_bonds_changed": {"broken": {"Ge–O": 1}}, "neighbours_Å": "O 2.00, O 2.05, O 2.11, O 2.13, Ge 2.32, O 2.52", "guest's_Bader_charge_e": 0.77, "cell's_moment_μB": 0, "highest_filled_level": {"over_the_film's_valence_edge_eV": 1.21, "share_on_the_guest": 0.65}, "film's_strain_energy_eV": 3.44, "atoms_within_3.6_Å_of_the_guest_xyz": "O 0.41 -1.56 -1.19; O 0.90 -0.42 1.79; O -0.66 0.66 -1.89; O -0.88 1.56 1.16; Ge 2.22 -0.05 -0.68; O -2.10 -1.30 0.48; Ge 2.29 0.75 2.08; Ge 0.29 -3.15 -0.50; Ge 0.62 0.28 -3.15; Ge -2.42 0.41 -2.08; Ge 0.39 -1.99 2.50; O 2.19 0.39 -2.39; Ge -2.25 2.39 0.32; O 3.13 0.88 0.56; O -3.05 1.20 -0.65; O 2.98 -1.65 -0.54; O 0.54 -3.19 1.26; Ge -0.27 2.39 2.67"}, "highest_top": {"distance_from_the_lowest_site_Å": 1.3, "film's_bonds_changed_since_then": {"broken": {"Ge–O": 1}, "made": {"Ge–O": 1}}, "neighbours_Å": "O 2.03, O 2.06, O 2.13, O 2.19, Ge 2.30, O 2.49, Ge 2.59", "guest's_Bader_charge_e": 0.7, "cell's_moment_μB": 0, "highest_filled_level": {"over_the_film's_valence_edge_eV": 0.93, "share_on_the_guest": 0.64}, "film's_strain_energy_eV": 4.94, "atoms_within_3.6_Å_of_the_guest_xyz": "O -0.72 -1.52 1.13; O -0.77 -1.25 -1.45; O 0.52 1.17 -1.71; O 0.40 1.47 1.57; Ge -1.32 0.91 -1.65; O 1.87 -1.63 -0.23; Ge -0.92 2.33 0.63; Ge -1.08 -2.59 -0.35; O 1.91 -0.60 2.32; O -2.05 2.23 -0.77; Ge 1.65 0.42 -2.87; Ge 3.34 -0.69 -0.50; Ge -1.41 -1.59 2.79; O -2.09 -0.03 2.92"}, "hops": [{"top_eV": 1.55, "neighbours_at_the_top_Å": "O 2.06, O 2.09, O 2.11, O 2.24, O 2.30, Ge 2.39", "next_site_eV": 0.83, "neighbours_there_Å": "O 2.00, O 2.04, O 2.10, O 2.14, O 2.27, Ge 2.35", "guest_moves_Å": 0.7, "film's_largest_move_Å": 1.5}, {"top_eV": 2.95, "neighbours_at_the_top_Å": "O 2.03, O 2.06, O 2.13, O 2.19, Ge 2.30, O 2.49, Ge 2.59", "next_site_eV": 1.37, "neighbours_there_Å": "O 2.05, O 2.07, O 2.08, O 2.12, O 2.20, Ge 2.27", "guest_moves_Å": 2.1, "film's_largest_move_Å": 1.4, "lesser_sites_passed": 3}, {"top_eV": 2.92, "top_is": "the highest point of a pull or a band, as no saddle converged", "neighbours_at_the_top_Å": "O 1.89, O 2.03, O 2.05, Ge 2.23, O 2.35", "next_site_eV": 1.02, "neighbours_there_Å": "O 1.97, O 1.99, O 2.11, O 2.24, Ge 2.34", "guest_moves_Å": 1.0, "film's_largest_move_Å": 1.4}, {"top_eV": 2.55, "neighbours_at_the_top_Å": "O 2.00, O 2.01", "next_site_eV": 1.92, "neighbours_there_Å": "O 2.10, O 2.14, O 2.17, O 2.29", "guest_moves_Å": 2.8, "film's_largest_move_Å": 1.5, "lesser_sites_passed": 4}, {"top_eV": 2.44, "neighbours_at_the_top_Å": "O 1.96, O 2.00", "next_site_eV": 1.5, "neighbours_there_Å": "O 1.88, O 2.04, O 2.15, Ge 2.33", "guest_moves_Å": 2.2, "film's_largest_move_Å": 1.8, "lesser_sites_passed": 4}, {"top_eV": 1.45, "neighbours_at_the_top_Å": "O 1.90, O 2.08, Ge 2.36", "next_site_eV": 0.99, "neighbours_there_Å": "O 1.95, O 2.06, O 2.16, Ge 2.27, O 2.29", "guest_moves_Å": 4.1, "film's_largest_move_Å": 1.7, "lesser_sites_passed": 5}], "film's_bonds_changed_at_the_end": {"broken": {"Ge–O": 1}, "made": {"Ge–O": 1}}, "lasting_change_in_the_film_eV": 1.14}}, "cell 2": {"search": "10 paths that a learned potential proposed, 371 pulls (59 of them drawing together atoms of the film that had lost a bond) and 23 bands met 276 sites and 54 converged saddles, in 17,872 force calls, of which the last 4,418 gained little or nothing.", "barrier_eV": {"r²SCAN": 2.18, "r²SCAN+rVV10": 2.09, "PBEsol": 2.0, "HSE06": 2.4, "DD-PBE0": 2.63}, "r²SCAN": {"lowest_site": {"film's_bonds_changed": {"broken": {"Ge–O": 2}, "made": {"Ge–O": 2}}, "neighbours_Å": "O 1.99, O 2.01, O 2.08, O 2.24, Ge 2.29", "guest's_Bader_charge_e": 0.9, "cell's_moment_μB": 0, "highest_filled_level": {"over_the_film's_valence_edge_eV": 1.46, "share_on_the_guest": 0.59}, "film's_strain_energy_eV": 6.74, "atoms_within_3.6_Å_of_the_guest_xyz": "O 0.78 -1.68 0.73; O 1.82 0.21 -0.83; O -2.02 -0.21 0.48; O -1.15 1.69 -0.92; Ge 1.08 1.10 1.69; Ge -2.56 1.55 0.26; Ge 2.00 0.36 -2.53; Ge -2.46 -1.17 1.92; Ge 0.01 -2.78 1.84; O 0.49 2.72 2.05; O -1.60 -0.15 3.07; O 0.72 -0.51 -3.39; O 2.80 1.29 1.67"}, "highest_top": {"distance_from_the_lowest_site_Å": 3.6, "film's_bonds_changed_since_then": {"broken": {"Ge–O": 3}, "made": {"Ge–O": 1}}, "neighbours_Å": "O 1.97, O 2.03, O 2.14, O 2.32, Ge 2.37", "guest's_Bader_charge_e": 0.67, "cell's_moment_μB": 0, "highest_filled_level": {"over_the_film's_valence_edge_eV": 1.13, "share_on_the_guest": 0.57}, "film's_strain_energy_eV": 5.35, "atoms_within_3.6_Å_of_the_guest_xyz": "O -1.96 0.15 0.20; O 0.58 1.41 1.34; O -0.22 -1.86 -1.02; O 1.90 1.04 -0.82; Ge 1.09 -0.91 1.90; Ge 1.19 2.44 0.11; O -0.18 0.94 -2.57; Ge -1.88 2.30 -0.31; Ge 1.56 0.73 -2.56; Ge -0.45 -3.03 0.40; O -0.32 3.08 -0.55; O 0.60 -2.63 1.71; Ge -2.86 -1.22 1.00; Ge 0.41 -2.07 -2.69; O 0.42 -0.27 3.39; O 1.78 -0.97 -2.82; O -1.63 1.78 2.63; O -2.14 -2.77 0.72"}, "hops": [{"top_eV": 2.0, "neighbours_at_the_top_Å": "O 1.95, O 2.13, O 2.24, O 2.24, Ge 2.29, O 2.50", "next_site_eV": 1.35, "neighbours_there_Å": "O 1.86, O 2.05, O 2.29, O 2.31, Ge 2.41", "guest_moves_Å": 2.8, "film's_largest_move_Å": 1.3, "lesser_sites_passed": 3}, {"top_eV": 2.18, "top_is": "the highest point of a pull or a band, as no saddle converged", "neighbours_at_the_top_Å": "O 1.97, O 2.03, O 2.14, O 2.32, Ge 2.37", "next_site_eV": 1.76, "neighbours_there_Å": "O 2.00, O 2.05, O 2.12, O 2.28, Ge 2.37", "guest_moves_Å": 1.0, "film's_largest_move_Å": 1.1}, {"top_eV": 2.1, "neighbours_at_the_top_Å": "O 1.99, O 2.08, O 2.10, Ge 2.32, O 2.46", "next_site_eV": 1.47, "neighbours_there_Å": "O 2.01, O 2.07, O 2.10, O 2.12, Ge 2.28", "guest_moves_Å": 0.6, "film's_largest_move_Å": 0.9}, {"top_eV": 2.1, "neighbours_at_the_top_Å": "O 2.03, O 2.05, O 2.11, Ge 2.34", "next_site_eV": 0.87, "neighbours_there_Å": "O 2.04, O 2.07, O 2.10, O 2.25, Ge 2.44", "guest_moves_Å": 3.2, "film's_largest_move_Å": 1.5, "lesser_sites_passed": 6}, {"top_eV": 1.87, "neighbours_at_the_top_Å": "O 2.01, O 2.06, O 2.31, Ge 2.42", "next_site_eV": 1.31, "neighbours_there_Å": "O 2.04, O 2.12, O 2.14, O 2.33", "guest_moves_Å": 1.0, "film's_largest_move_Å": 1.5, "lesser_sites_passed": 1}, {"top_eV": 2.02, "neighbours_at_the_top_Å": "O 1.96, O 2.05, Ge 2.30, O 2.35", "next_site_eV": 1.18, "neighbours_there_Å": "O 1.83, O 1.85, Ge 2.28", "guest_moves_Å": 2.8, "film's_largest_move_Å": 1.3, "lesser_sites_passed": 4}], "film's_bonds_changed_at_the_end": {"broken": {"Ge–O": 4}, "made": {"Ge–O": 4}}, "lasting_change_in_the_film_eV": 0.0}}}, "doubts": ["Some of these results are doubtful; see the notes after them."], "notes_on_the_results": {"doubts": ["In cell 1 the guest leaves the film damaged, so a lower way probably exists, which may be a collective one.", "The highest top in cell 2 is the highest point of a pull or a band, as no saddle converged, so it's rough."]}, "run_times": ["further relaxations at one charge, in r²SCAN at the searches' cutoff, in our DFT code, 2 runs (109 atoms): 143 to 188 s each on one H100.", "a stretch of the search for hops, in r²SCAN at the searches' cutoff, in our DFT code, 4 runs (109 atoms): 634 to 1,411 s each on one H100.", "searches for saddles and their ends with a learned potential, and not DFT, 4 runs (109 atoms): 593 to 758 s each on one shared H100.", "saddles from proposed paths, in r²SCAN at the searches' cutoff, in our DFT code, 2 runs (109 atoms): 356 to 444 s each on one H100.", "single points in r²SCAN, with the search for lower states, in our DFT code, 7 runs (108 to 109 atoms): 58 to 1,669 s each on 8 vCPUs (AMD EPYC 9755).", "single points in r²SCAN, then r²SCAN+rVV10, then PBEsol, with the search for lower states, in our DFT code, 6 runs (109 atoms): 333 to 1,037 s each on 8 vCPUs (AMD EPYC 9755).", "single points in HSE06, then DD-PBE0, with the search for lower states, in our DFT code, 6 runs (109 atoms): 34 to 74 s each on one H100.", "relaxations of the film with the guest taken out, in r²SCAN at the searches' cutoff, in our DFT code, 2 runs (108 atoms): 427 to 640 s each on 4 vCPUs (AMD EPYC 9755).", "bands that could complete a lower chain, in r²SCAN at the searches' cutoff, in our DFT code (109 atoms): 75 s on one H100."]}